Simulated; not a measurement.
{"formula": "Sr4OCl6", "space_group": "P6_3mc", "property": "surface energy and band edges", "of": {"face": "(1 0 -1 0)", "termination": "Cl, with 2 Cl at 0.61 Å beneath it as cut"}, "method": {"name": "r²SCAN+rVV10 on a slab, with HSE06 for the band edges that are marked so", "program": "dft", "known_error": "In our tests on ten faces, ionisation energies were on average 0.4 eV off in HSE06 and 0.8 in r²SCAN, and up to 1.1 and 1.7 too low (MgO), and seven faces' affinities 0.3 and 0.4 eV off on average, and up to 0.9 and 1.2; the surface energy is untested."}, "notes": ["The band edges are the crystal's own, and leave out the face's states in the gap.", "The slab is bare and stoichiometric. A learned potential (PET-OMat) chose its cut and starting positions, from which r²SCAN+rVV10 relaxed it, with its middle held. A reconstruction may have been missed.", "The remaining notes are on the crystal's structure and ground state.", "The gap of a halide in r²SCAN+rVV10 is typically 25 to 35% too narrow, by our tests."], "caution": "Some of these results are doubtful; see the notes after them.", "values": {"surface_energy_J_per_m2": 0.36, "ionisation_energy_eV": 6.69, "electron_affinity_eV": 1.37, "ionisation_energy_hse06_eV": 7.41, "electron_affinity_hse06_eV": 1.23, "gap_at_face_eV": 5.2, "empty_surface_states_below_conduction_bottom_eV": 0.11, "tensile_surface_stress_averaged_over_directions_N_per_m": 0.1, "outer_atoms_move_out_from_slab_middle_A": {"Cl": 0.03}}, "structure": {"cell": {"a": 9.436, "c": 7.162}, "sites": [["Sr", "2b", "1/3", "2/3", 0], ["Sr", "6c", 0.1964, 0.8036, 0.4313], ["O", "2b", "1/3", "2/3", 0.3271], ["Cl", "6c", 0.1401, 0.8599, 0.0387], ["Cl", "6c", 0.4672, 0.5328, 0.7196]], "relaxed_in": "r²SCAN+rVV10", "starting_structure": "a measured one from the Crystallography Open Database", "slab": {"atoms": 66, "thickness_A": 24.5, "surface_cell": {"a": 7.16, "b": 9.44, "gamma": 90.0}}}, "ground_state": {"method": "r²SCAN+rVV10", "program": "dft", "energy_above_hull_meV_per_atom": 0, "magnetic_order": "none"}, "notes_on_the_results": {"notes": ["The lowest of the face's empty states lies only 1.49 eV under the vacuum level, and so may reach well outside the face.", "The cut breaks 11.8 Sr–Cl (2.96 to 3.26 Å) bonds per nm², besides 3.0 Sr–Cl (3.62 Å) contacts, for the two new faces together."]}, "run_times": {"this_property": ["The learned potential PET-OMat, first guess at the structure, which DFT may not use (22 atoms): 9 s on 4 vCPUs (AMD EPYC).", "The learned potential PET-OMat, screening and relaxations of candidate slabs, 3 runs (at most 128 atoms): from 91 s (1 face) to 4.6 min (12 faces) on 16 vCPUs (AMD EPYC), summing to 7.7 min.", "r²SCAN+rVV10 relaxation in a fixed cell, 6 runs (cell with vacuum): from 53 s (110 atoms, 3 k-points, 5 steps) to 2.9 min (132 atoms, 3 k-points, 5 steps) on 16 vCPUs, summing to 8.7 min.", "r²SCAN+rVV10 single point, 8 runs (cell with vacuum): from 26 s (44 atoms, 9 k-points) to 85 s (110 atoms, 6 k-points) on 16 vCPUs (Intel Xeon), summing to 7.6 min.", "r²SCAN+rVV10 single point, 4 runs: from 29 s (22 atoms, 3×3×3 k-mesh) to 86 s (44 atoms, 4 k-points, cell with vacuum) on 4 vCPUs (Intel Xeon), summing to 3.0 min.", "r²SCAN+rVV10 single point with band energies, 3 runs (cell with vacuum): from 2.9 min (66 atoms, 9 k-points, bands at 14 k-points) to 9.8 min (132 atoms, 3 k-points, bands at 10 k-points) on 16 vCPUs (Intel Xeon), summing to 18 min.", "r²SCAN+rVV10 single point with band energies, 2 runs (22 atoms, bands at 1 k-point): 19 s (12 k-points) and 27 s (3×3×3 k-mesh) on 4 vCPUs (Intel Xeon).", "HSE06 single point with band energies (22 atoms, 12 k-points, bands at 2 k-points): 39 s on 16 vCPUs (Intel Xeon).", "HSE06 single point, 3 runs (cell with vacuum): from 86 s (44 atoms, 4 k-points) to 4.0 min (88 atoms, 2 k-points) on 16 vCPUs (Intel Xeon), summing to 7.3 min.", "Together these used 14 vCPU-hours.", "These runs were for 3 cuts of its faces together."]}}